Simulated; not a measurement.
{"formula": "HfTi4Al", "space_group": "Cmmm", "property": "magnetic ordering temperature, exchange couplings and magnons", "method": {"name": "r²SCAN linear response, with a classical Monte Carlo", "program": "The DFT code and UppASD 6.0.2"}, "notes": ["The spins are turned slightly, with all the electrons free to relax, and the energy is mapped on E = −Σ J e·e over pairs of unit vectors, so a positive J favours parallel spins.", "The response is on a k-mesh of 768 points, with 72 empty bands and a smearing of 0.1 eV.", "The model leaves out anisotropy, which can hold a collinear order against a small gain.", "The Curie–Weiss temperature is much rougher than an ordering temperature, and can have the wrong sign where couplings compete.", "A coupling's neighbours are the number of such pairs that an atom of its first site has, on average.", "An element's sites are numbered as they come in the structure.", "The values leave out spin–orbit coupling."], "caution": "Some of these results are doubtful; see the notes after them.", "values": {"neel_temperature_K": null, "mean_field_temperature_K": null, "curie_weiss_temperature_K": -16, "model_keeps_the_order": false, "magnon_bandwidth_meV": null, "mean_spins_within_spheres_μB": {"Ti2": 0.38}, "chief_couplings": [{"pair": "Ti2–Ti2", "distance_Å": 2.92, "neighbours": 2, "spins": "opposed", "J_meV": -5.09}, {"pair": "Ti2–Ti2", "distance_Å": 4.12, "neighbours": 2, "spins": "parallel", "J_meV": 1.99}, {"pair": "Ti2–Ti2", "distance_Å": 4.16, "neighbours": 2, "spins": "parallel", "J_meV": -0.52}, {"pair": "Ti2–Ti2", "distance_Å": 4.16, "neighbours": 1, "spins": "opposed", "J_meV": 0.31}, {"pair": "Ti2–Ti2", "distance_Å": 5.05, "neighbours": 4, "spins": "opposed", "J_meV": 1.79}, {"pair": "Ti2–Ti2", "distance_Å": 5.86, "neighbours": 4, "spins": "parallel", "J_meV": 1.13}, {"pair": "Ti2–Ti2", "distance_Å": 5.86, "neighbours": 2, "spins": "opposed", "J_meV": -0.84}, {"pair": "Ti2–Ti2", "distance_Å": 5.88, "neighbours": 2, "spins": "opposed", "J_meV": -1.32}, {"pair": "Ti2–Ti2", "distance_Å": 7.18, "neighbours": 4, "spins": "opposed", "J_meV": -0.74}]}, "structure": {"cell": {"a": 4.161, "b": 12.388, "c": 4.125}, "sites": [["Hf", "2a", 0, 0, 0], ["Ti", "4i", 0, 0.3297, 0], ["Ti", "4j", 0, 0.1676, 0.5], ["Al", "2c", 0.5, 0, 0.5]], "relaxed_in": "r²SCAN", "starting_structure": "a calculated one from the Alexandria database"}, "ground_state": {"method": "r²SCAN", "program": "dft", "energy_above_hull_meV_per_atom": 68, "magnetic_order": "antiferromagnetic", "kind_of_order_is_decided_in_this_method": false}, "notes_on_the_results": {"notes": ["In this calculation it is a metal. The moment on Ti1 (0.19 μB) counts as induced, and not as a spin.", "All of one atom's couplings add up to: Ti2 +17.3 meV. In such a sum each counts as positive where it favours this order. The model fades them out between 7 and 14 Å, and each sum is of the faded ones, though the chief couplings are given whole. In the model, parallel spins lie 11 meV per spin above this order, with the structure held.", "Cooled in UppASD, the model ends in another collinear order, 1.3 meV per spin below this order. That gain is 12.8% of the cooled state's energy. In that state the Ti2–Ti2 pairs at 2.92 Å that are opposed in this order have a mean cosine of +1.00, and the Ti2–Ti2 pairs at 5.05 Å that are opposed in this order have a mean cosine of +1.00.", "In a classical Monte Carlo (UppASD) the cooled state orders at 59 K, against 77 K in mean field. Since that state isn't the collinear order that was calculated, neither of its temperatures is given as a value. Couplings from small turns may not hold so far from the calculated order, so they suggest only that turning some spins would lower it. Moments this small change their size as they turn, which the model leaves out, so the temperatures may be wrong by a factor of two or more.", "The remaining notes are on the crystal's structure and ground state.", "The magnetic order is undecided, since the lowest states are too close to rank with confidence. DFT often gives a metal weak moments that the real one lacks, so this one's may not be real."]}, "run_times": {"this_property": ["r²SCAN single point (6 atoms, 160 k-points, spin-polarised, light settings): 27 s on 4 vCPUs (Intel Xeon).", "r²SCAN single point with exchange couplings (6 atoms, 768 k-points, spin-polarised): 13 min on 16 vCPUs (Intel Xeon).", "UppASD, classical Heisenberg Monte Carlo temperature scan with the model's ground state (2 spins and 222 couplings per cell, supercells of some thousands of spins): 39 s on 16 vCPUs (AMD EPYC).", "Together these used 3.5 vCPU-hours."]}}